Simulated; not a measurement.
{"formula": "K2BaS12O12", "space_group": "P2/c", "property": "refractive index and optical absorption", "method": {"name": "r²SCAN by independent particles, moved to HSE06's gap, without excitons, local fields, phonons or spin–orbit coupling", "program": "dft", "known_error": "In our tests on 54 crystals with direct gaps over 1.2 eV, it missed the refractive index measured below the gap by 3% on average, while Abbe numbers were about a quarter too high, and absorption near the edge was often only half the measured."}, "notes": ["Local fields, which are strong in a molecule or a molecular ion, would lower the index most along its bonds, and can halve the birefringence.", "The onsets share the error of HSE06's gap. In our tests on 150 semiconductors to which it gave 1 to 4 eV, HSE06 missed the measured gap by 0.3 eV on average, and was up to about 1 eV too narrow in ionic ones.", "Coordinates of k are in the reciprocal axes of the conventional cell.", "The remaining notes are on the crystal's structure and ground state.", "The gap in r²SCAN is typically 20 to 30% too narrow, by our tests."], "structure": {"cell": {"a": 11.689, "b": 10.979, "c": 9.188, "beta": 111.74}, "sites": [["K", "2a", 0, 0, 0], ["K", "2f", 0.5, 0.445, 0.25], ["Ba", "2f", 0.5, 0.0146, 0.25], ["S", "4g", 0.1021, 0.3458, 0.9554], ["S", "4g", 0.154, 0.4171, 0.1792], ["S", "4g", 0.1701, 0.2849, 0.3411], ["S", "4g", 0.2481, 0.1047, 0.9264], ["S", "4g", 0.2532, 0.2987, 0.9074], ["S", "4g", 0.3665, 0.273, 0.4597], ["O", "4g", 0.1392, 0.0635, 0.7985], ["O", "4g", 0.2449, 0.0767, 0.08], ["O", "4g", 0.3662, 0.0713, 0.9159], ["O", "4g", 0.3737, 0.188, 0.5841], ["O", "4g", 0.407, 0.3965, 0.5103], ["O", "4g", 0.4176, 0.2283, 0.3468]], "relaxed_in": "r²SCAN", "starting_structure": "a measured one from the Crystallography Open Database"}, "values": {"refractive_index_at_long_wavelengths": 1.81, "electronic_permittivity": 3.26, "refractive_index_at_589_nm": 1.85, "refractive_index_at_589_nm_by_polarisation": {"perpendicular to the bc plane": 1.8, "along b": 1.8, "along c": 1.96}, "birefringence_at_long_wavelengths": 0.134, "birefringence_at_589_nm": 0.164, "abbe_number": 24, "onset_of_direct_absorption_at_1_per_μm_eV": 4.02, "onset_above_band_gap_eV": 0.07, "onset_of_direct_absorption_at_10_per_μm_eV": 4.27, "direct_absorption_at_589_nm_per_μm": 0, "efficiency_of_an_ideal_solar_cell_0.5_μm_thick_by_direct_absorption_percent": 0.0}, "ground_state": {"method": "r²SCAN", "program": "dft", "energy_above_hull_meV_per_atom": 47, "magnetic_order": "none"}, "notes_on_the_results": {"notes": ["Every transition is moved up by 0.88 eV, which makes the least direct gap 3.99 eV, as in HSE06. The band gap in HSE06 is 3.95 eV, and without phonons nothing is absorbed between the two.", "The transition across r²SCAN's least direct gap, at a point near k = (0.56, 0.5, −0.17), is forbidden or nearly so: its Kane energy 2|p|²/m is under 0.01 eV. The first transition at that point whose mean Kane energy is 1 eV or more lies 0.34 eV higher.", "Some polarisation reaches 1 per μm at 4.00 eV, and each has done so by 4.32 eV. But they don't all reach it at once until 4.50 eV.", "Up to 11 eV, the mean ε₂, smoothed by 0.1 eV, has peaks of 1.5 at 4.3 eV, 3.1 at 5.8 eV, 2.9 at 6.9 eV and 4.1 at 9.1 eV."]}, "run_times": {"this_property": ["HSE06 single point with band energies (54 atoms, 6 k-points, bands at 9 k-points): 46 s on 32 vCPUs (AMD EPYC).", "r²SCAN single point with independent-particle optics (54 atoms, 20 k-points, 390 bands, k·p interpolation between the k-points): 87 s on 16 vCPUs (AMD EPYC).", "r²SCAN single point with independent-particle optics (54 atoms, 20 k-points, 1 k-point for the optics, 107 empty bands): 38 s on 16 vCPUs (AMD EPYC).", "Together these used 58 vCPU-minutes."]}}